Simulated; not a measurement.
{"formula": "Ca8PdIn2", "space_group": "C2/m", "property": "plasma frequency and Fermi velocity", "method": {"name": "r²SCAN", "program": "The DFT code and BoltzTraP2 26.3.1", "known_error": "In our tests on 28 metals, its plasma frequencies missed the measured ones by 13% in the median and were mostly too high, most of all in the magnets Fe and FeSn, at 1.7 and 2.6 times the measured."}, "notes": ["BoltzTraP2 interpolated the bands from 1352 irreducible k-points. The sums over the Fermi surface are at 300 K, without spin–orbit coupling. The plasma frequency is Drude's, unscreened. All electrons are taken to have one mean free path λ, which isn't calculated. Correlations that make electrons heavier are left out."], "values": {"plasma_frequency_eV": 2.08, "rms_fermi_velocity_1e5_m_per_s": 2.65, "resistivity_times_mean_free_path_1e-16_ohm_m2": 32.6, "lowest_plasma_frequency_eV": 1.79, "highest_plasma_frequency_eV": 2.29, "resistivity_times_mean_free_path_along_best_axis_1e-16_ohm_m2": 27.5, "resistivity_times_mean_free_path_along_worst_axis_1e-16_ohm_m2": 41.6}, "structure": {"cell": {"a": 18.701, "b": 5.446, "c": 7.278, "beta": 108.46}, "sites": [["Ca", "4i", 0.0962, 0, 0.4268], ["Ca", "4i", 0.1521, 0, 0.9518], ["Ca", "4i", 0.2936, 0, 0.7104], ["Ca", "4i", 0.4782, 0, 0.2117], ["Pd", "2a", 0, 0, 0], ["In", "4i", 0.3188, 0, 0.2929]], "relaxed_in": "r²SCAN", "starting_structure": "a calculated one from the Alexandria database"}, "ground_state": {"method": "r²SCAN", "program": "dft", "energy_above_hull_meV_per_atom": 46, "magnetic_order": "none"}, "notes_on_the_results": {"notes": ["The plasma frequency is 2.29 eV at 14° from [10−1], 2.13 along b and 1.79 at 33° from the normal to the ab plane, with a root mean square of 2.08. On their own k-mesh, these sums have 0.76 states per eV and atom at the Fermi level.", "The resistivity times λ is 27.5 × 10⁻¹⁶ Ω m² at 12° from [10−1], 31.6 along b and 41.6 at 30° from the normal to the ab plane, with a harmonic mean of 32.6."]}, "run_times": {"this_property": ["r²SCAN single point with band energies, 7 runs (11 atoms, 144 k-points): from 15 s (bands at 70 k-points) to 45 s (bands at 1,352 k-points) on 16 vCPUs (AMD EPYC), summing to 2.9 min.", "BoltzTraP2, band interpolation and Boltzmann transport, 4 runs (11 atoms, 7 bands): from 2 s (70 irreducible k-points) to 8 s (1,352 irreducible k-points) on 4 vCPUs (Intel Xeon), summing to 14 s.", "Together these used 48 vCPU-minutes."]}}